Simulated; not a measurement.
{"formula": "KPbBiCl6", "space_group": "P-31c", "property": "electric field gradients and quadrupole couplings", "method": {"name": "r²SCAN+rVV10", "program": "dft", "known_error": "In our tests on 74 crystals, 83 quadrupole couplings of various elements lay typically 10% from the measured ones, and within 25% four times in five, though small ones can be far off."}, "notes": ["The gradients are for atoms at rest. Vzz is the tensor's principal value of largest size. A coupling is the size of eQVzz/h, for the isotope's tabulated quadrupole moment Q (Stone, IAEA, INDC(NDS)-0833, 2021, and for Bi arXiv:2503.19488). The gradients are calculated with harder PAW data than usual, which can change the gradients at elements other than Bi by about a tenth.", "Spin–orbit coupling is left out, which can move the gradients at and beside Pb and Bi. In our tests it moved some heavy elements' by next to nothing, and Bi's in Bi₂Se₃ by over half.", "The remaining notes are on the crystal's structure and ground state.", "Without spin–orbit coupling, the gap in r²SCAN+rVV10 of a compound of Pb, Bi or Po can be far wider than the real one, as it is in PbTe and Bi₂Te₃.", "With spin–orbit coupling a gap in r²SCAN+rVV10 is usually too narrow, so it needn't be nearer the real one than the gap without."], "caution": "Some of these results are doubtful; see the notes after them.", "structure": {"cell": {"a": 7.292, "c": 12.729}, "sites": [["K", "2b", 0, 0, 0], ["Pb", "2c", "1/3", "2/3", 0.25], ["Bi", "2d", "2/3", "1/3", 0.25], ["Cl", "12i", 0.0181, 0.3712, 0.6273]], "relaxed_in": "r²SCAN+rVV10", "starting_structure": "a calculated one from the Alexandria database"}, "values": {"sites": {"K": {"Vzz_1e21_V_per_m2": 0.41, "asymmetry": 0.0, "isotope": "39K", "quadrupole_coupling_size_MHz": 0.593, "highest_NQR_line_MHz": 0.296}, "Pb": {"Vzz_1e21_V_per_m2": 5.88, "asymmetry": 0.0}, "Bi": {"Vzz_1e21_V_per_m2": 2.63, "asymmetry": 0.0, "Vzz_axis": "along c", "isotope": "209Bi", "quadrupole_coupling_size_MHz": 26.8, "highest_NQR_line_MHz": 4.47}, "Cl": {"Vzz_1e21_V_per_m2": -7.45, "asymmetry": 0.96, "isotope": "35Cl", "quadrupole_coupling_size_MHz": 14.7, "highest_NQR_line_MHz": 8.4}}}, "ground_state": {"method": "r²SCAN+rVV10", "program": "dft", "energy_above_hull_meV_per_atom": 50, "magnetic_order": "none"}, "notes_on_the_results": {"notes": ["By Löwdin's projections, Bi's p orbital along the axis of Vzz holds 0.59 electrons, and the two across it 0.60 each on average. These counts move charge from anions to cations, so they compare only between sites with like neighbours, and to about 0.03 electron. In our tests an imbalance of under 0.2 electron followed the gradient poorly.", "Where the asymmetry is near 1, Vzz's sign and axis say little."]}, "run_times": {"this_property": ["r²SCAN+rVV10 single point with electric field gradients (18 atoms, 75 k-points, 800 eV cutoff): 25 s on 16 vCPUs (Intel Xeon).", "r²SCAN+rVV10 single point (18 atoms, 75 k-points): 11 s on 16 vCPUs (AMD EPYC).", "Together these used 9.6 vCPU-minutes."]}}